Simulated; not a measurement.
{"material": "amorphous SiO₂/largely crystalline HfO₂ with an oxide layer of 75% P and 25% In", "family": "dipole layers between amorphous silica and largely crystalline hafnia", "design": {"dopant": "P", "codopant": "In", "share": 25}, "added_cations_1e14_per_cm2": {"In": 1.81, "P": 5.44}, "method": "Learned potentials made this structure. NEP89 quenched the two films, and PET-MAD relaxed them, and then, with every mass set to 25 u, melted the middle of the stack at 5000 K, held it at 3200 K for 4.5 ps, cooled it to 1400 K in 9 ps and then to 100 K, and relaxed it. r²SCAN at 500 eV (PAW, Γ point, dipole correction) then relaxed it for up to 12 steps, towards 0.12 eV/Å. Atoms tagged 0 stayed where the potentials put them, and those tagged 2 moved as one body. The undoped stacks' and crystalline oxides' values were calculated beforehand in the DFT code, with the same PAW files. A threshold shift is the vacuum step of a blank, which is the same stack with a layer of HfO₂, less this stack's. In trials with P alone, no chain of bonds joined the silica to the hafnia in 3 of 16 cells. The shift of such a cell is that of two separate faces with the oxide between them, and not of a bonded gate stack.", "check_against_measurements": "This method missed its check: for six elements, differences between mean shifts were 0.32 V off, where 0.25 was allowed and predicting no change gives 0.44. That supports a large change's direction, and not its size. The other quantities are unchecked. No measured shift was compared for In. No measured shift was compared for P.", "limits": "There is no silicon channel, gate metal or fixed charge, and the layer was put at the interface by hand. The potentials have no explicit long-range electrostatics. PET-MAD's energies favour large dipoles more than r²SCAN's do, so it probably exaggerates differences between layers. The slab's free faces can set its gap. The melt's height is fixed by an assumed volume for each oxide, which the added thickness mostly repeats.", "note": "This is one small glass. Its step scatters from glass to glass by 0.6 to 1.2 V, depending on the layer, so only the mean of many is a prediction. A state's shares are as the DFT code divides it among the atoms, and another division would give other shares.", "zero_of_the_shifts": "The blank only adds HfO₂ to HfO₂, which should shift nothing, yet its vacuum step lies 0.26 ± 0.05 V from that of the stack with no layer, for an unknown cause. So the zero of these shifts is unsure by about that much, and those from the blank were mostly more negative than the measured ones.", "threshold_shift_of_all_cells_V": {"mean": -0.354, "standard_error": 0.098, "cells": 124, "mean_from_the_stack_with_no_layer": -0.081}, "r2SCAN": {"vacuum_step_hafnia_less_silica_eV": -0.703, "slab_gap_eV": 1.824, "highest_filled_state_shares": {"O": 0.94, "Si": 0.0, "Hf": 0.04, "In": 0.01, "P": 0.0}, "lowest_empty_state_shares": {"O": 0.41, "Si": 0.0, "Hf": 0.02, "In": 0.54, "P": 0.02}, "threshold_shift_V": -1.122, "largest_force_left_eV_per_angstrom": 0.094, "dopants": {"In": {"effective_coordination_number": 3.73, "oxygen_bond_angstrom": 2.06, "share_of_its_oxygens_on_Si": 0.12, "share_of_its_oxygens_on_Hf": 0.88}, "P": {"effective_coordination_number": 3.93, "oxygen_bond_angstrom": 1.541, "share_of_its_oxygens_on_Si": 0.25, "share_of_its_oxygens_on_Hf": 0.67}}, "Si_O_Si_bridges": 44, "oxygens_on_one_Si": 8, "O_O_bonds": 0}, "structure_from_the_learned_potentials": {"cell_angstrom": [10.5, 10.5, 30.0], "elements": "O Si O O O O O O Si Si O O O Si O O O Si O O Si O O O Si Si O Si Si Si Si O O O O O O Si Si O Si O Si O O O O O Si Si O O O Si O O O Si O O Si O Si O O Si Si O O O O O Hf O O O Hf O O O O O O O O O Hf O Hf O O O O O O O Hf O O O O O Hf O Hf O O O Hf O Hf Hf Hf O O O Hf O Hf Hf O O O Hf Hf O Hf O Hf O O Hf O O O Hf O Hf Hf Hf O Hf O O O O O O In O In O O O P P O O O P P O P O O O O P O O", "tags": "11000011000111110101000110110001100010001001010111000100100101010110100021211122221122221212212211122111121222221212111121122122212211111212211111111111111111111111111111", "positions_angstrom": [[9.306, 4.131, 12.538], [0.664, 1.28, 9.351], [7.84, 9.416, 5.786], [8.157, 5.403, 7.576], [1.144, 0.239, 6.033], [3.814, 4.537, 5.774], [7.388, 8.595, 10.123], [7.094, 0.835, 9.622], [5.002, 1.686, 6.308], [2.759, 5.348, 6.736], [5.724, 2.92, 5.563], [4.572, 1.403, 12.449], [5.374, 9.933, 10.83], [5.516, 0.114, 12.311], [7.026, 4.819, 11.658], [5.222, 6.501, 12.802], [7.448, 3.324, 9.084], [8.599, 5.111, 11.492], [1.737, 1.59, 8.155], [8.468, 10.142, 14.67], [8.158, 5.497, 5.948], [0.932, 2.723, 5.835], [3.029, 6.828, 6.155], [9.17, 4.964, 9.988], [8.596, 8.175, 11.141], [9.995, 9.21, 8.839], [9.919, 8.584, 10.324], [1.282, 2.148, 11.417], [6.322, 9.556, 6.352], [4.019, 7.942, 6.77], [8.679, 4.283, 8.626], [5.118, 5.745, 10.196], [8.742, 6.703, 11.744], [1.177, 5.092, 6.635], [6.14, 9.698, 7.97], [0.122, 8.522, 5.79], [0.816, 2.469, 12.914], [4.744, 5.787, 8.632], [5.435, 4.437, 6.017], [9.903, 0.354, 8.888], [5.505, 5.287, 11.706], [5.652, 0.36, 5.692], [0.051, 3.935, 6.413], [4.64, 4.086, 12.309], [9.838, 3.474, 7.808], [5.22, 2.646, 10.253], [8.956, 8.503, 7.826], [1.433, 0.656, 10.696], [10.113, 3.27, 13.652], [6.315, 2.191, 9.164], [4.578, 7.365, 8.207], [5.369, 8.294, 5.938], [9.338, 4.465, 5.459], [4.996, 9.324, 15.099], [8.583, 6.984, 5.548], [2.973, 9.179, 6.68], [0.268, 2.642, 10.201], [1.333, 9.26, 6.637], [5.412, 1.902, 7.854], [2.72, 2.853, 11.22], [9.041, 8.372, 6.204], [5.176, 9.613, 13.522], [1.845, 1.586, 6.535], [7.063, 0.574, 12.693], [5.596, 4.886, 7.579], [4.267, 2.714, 11.549], [6.469, 9.834, 9.578], [3.397, 1.702, 6.126], [9.232, 2.459, 14.734], [3.217, 5.222, 8.319], [0.969, 8.95, 8.193], [6.674, 5.241, 5.318], [6.489, 7.796, 24.255], [4.532, 7.729, 14.922], [10.445, 6.058, 24.629], [1.754, 9.627, 21.228], [8.194, 6.662, 19.377], [9.024, 2.428, 21.048], [2.387, 9.554, 24.676], [5.192, 9.545, 24.625], [2.705, 4.298, 22.852], [10.486, 4.309, 22.665], [3.636, 3.838, 18.732], [9.274, 5.936, 21.002], [2.387, 6.048, 24.67], [7.961, 0.799, 22.864], [6.487, 0.797, 24.252], [7.633, 9.55, 24.682], [10.129, 4.057, 20.428], [10.492, 0.8, 22.668], [6.974, 0.304, 19.96], [10.437, 2.561, 24.619], [2.711, 0.799, 22.861], [10.041, 7.422, 18.952], [5.242, 7.79, 22.667], [7.964, 7.803, 22.871], [5.199, 0.798, 20.52], [5.244, 0.637, 18.043], [0.036, 0.417, 16.637], [5.235, 4.295, 22.659], [2.381, 2.553, 24.671], [4.172, 2.452, 21.023], [4.256, 4.648, 16.807], [7.744, 7.62, 17.543], [1.664, 2.997, 18.504], [10.494, 7.815, 22.676], [1.491, 2.966, 20.649], [7.958, 4.305, 22.859], [3.825, 6.048, 23.142], [7.628, 2.55, 24.67], [9.076, 6.053, 23.155], [1.238, 4.302, 24.248], [1.515, 6.85, 18.125], [5.24, 0.792, 22.664], [9.312, 9.731, 21.03], [5.19, 6.041, 24.621], [4.812, 4.343, 20.363], [0.186, 10.123, 19.074], [5.07, 7.597, 20.419], [6.578, 9.299, 18.298], [5.186, 2.548, 24.618], [4.885, 8.358, 18.638], [7.959, 2.589, 17.652], [1.243, 7.803, 24.259], [1.238, 0.802, 24.253], [0.87, 4.862, 19.003], [3.827, 9.549, 23.147], [7.633, 6.046, 24.68], [9.071, 2.554, 23.145], [7.07, 8.203, 20.007], [10.443, 9.561, 24.639], [3.822, 2.549, 23.141], [6.28, 4.485, 17.502], [1.99, 7.382, 19.922], [3.914, 6.001, 21.042], [8.605, 1.277, 16.239], [4.328, 2.496, 16.521], [6.483, 4.298, 24.247], [8.96, 0.751, 19.701], [9.08, 9.554, 23.159], [2.712, 7.801, 22.864], [0.418, 8.335, 20.637], [4.408, 9.59, 20.984], [2.702, 4.602, 15.429], [10.283, 2.266, 18.973], [0.385, 4.487, 14.444], [4.216, 0.106, 15.771], [5.282, 5.379, 15.114], [8.02, 8.287, 15.666], [6.22, 9.191, 16.138], [1.369, 1.01, 21.007], [6.194, 5.838, 19.969], [8.351, 8.95, 12.567], [6.47, 1.299, 15.907], [8.436, 10.422, 13.081], [7.219, 3.693, 18.401], [6.989, 7.08, 14.375], [0.939, 3.432, 16.656], [6.41, 3.107, 19.583], [5.522, 6.639, 14.341], [1.207, 4.645, 15.742], [2.036, 0.912, 18.093], [0.973, 10.327, 17.714], [0.731, 5.957, 16.357], [8.263, 10.467, 17.796], [1.514, 8.941, 17.36], [8.385, 4.59, 18.944], [5.092, 1.2, 16.593], [9.561, 0.673, 12.554], [3.315, 6.172, 17.546]]}, "structure_after_r2SCAN": {"cell_angstrom": [10.5, 10.5, 30.0], "elements": "O Si O O O O O O Si Si O O O Si O O O Si O O Si O O O Si Si O Si Si Si Si O O O O O O Si Si O Si O Si O O O O O Si Si O O O Si O O O Si O O Si O Si O O Si Si O O O O O Hf O O O Hf O O O O O O O O O Hf O Hf O O O O O O O Hf O O O O O Hf O Hf O O O Hf O Hf Hf Hf O O O Hf O Hf Hf O O O Hf Hf O Hf O Hf O O Hf O O O Hf O Hf Hf Hf O Hf O O O O O O In O In O O O P P O O O P P O P O O O O P O O", "tags": "11000011000111110101000110110001100010001001010111000100100101010110100021211122221122221212212211122111121222221212111121122122212211111212211111111111111111111111111111", "positions_angstrom": [[9.329, 4.192, 12.389], [0.656, 1.295, 9.348], [7.84, 9.416, 5.786], [8.157, 5.403, 7.576], [1.144, 0.239, 6.033], [3.814, 4.537, 5.774], [7.377, 8.685, 10.168], [7.081, 0.865, 9.62], [5.002, 1.686, 6.308], [2.759, 5.348, 6.736], [5.724, 2.92, 5.563], [4.47, 1.48, 12.35], [5.241, 9.997, 10.685], [5.384, 0.178, 12.162], [7.01, 4.899, 11.665], [5.216, 6.642, 12.725], [7.448, 3.324, 9.084], [8.569, 5.211, 11.447], [1.737, 1.59, 8.155], [8.443, 10.489, 14.474], [8.158, 5.497, 5.948], [0.932, 2.723, 5.835], [3.029, 6.828, 6.155], [9.127, 5.07, 9.941], [8.607, 8.26, 11.148], [9.995, 9.21, 8.839], [9.937, 8.581, 10.31], [1.289, 2.233, 11.366], [6.322, 9.556, 6.352], [4.019, 7.942, 6.77], [8.679, 4.283, 8.626], [5.113, 5.775, 10.184], [8.702, 6.794, 11.757], [1.177, 5.092, 6.635], [6.14, 9.698, 7.97], [0.122, 8.522, 5.79], [0.855, 2.538, 12.874], [4.744, 5.787, 8.632], [5.435, 4.437, 6.017], [9.903, 0.354, 8.888], [5.49, 5.372, 11.708], [5.652, 0.36, 5.692], [0.051, 3.935, 6.413], [4.616, 4.167, 12.292], [9.838, 3.474, 7.808], [5.212, 2.736, 10.219], [8.956, 8.503, 7.826], [1.449, 0.72, 10.696], [10.196, 3.466, 13.532], [6.302, 2.216, 9.163], [4.578, 7.365, 8.207], [5.369, 8.294, 5.938], [9.338, 4.465, 5.459], [4.94, 9.499, 14.933], [8.583, 6.984, 5.548], [2.973, 9.179, 6.68], [0.255, 2.678, 10.152], [1.333, 9.26, 6.637], [5.412, 1.902, 7.854], [2.696, 2.985, 11.108], [9.041, 8.372, 6.204], [5.025, 9.661, 13.332], [1.845, 1.586, 6.535], [6.939, 0.602, 12.496], [5.596, 4.886, 7.579], [4.23, 2.825, 11.49], [6.44, 9.877, 9.56], [3.397, 1.702, 6.126], [9.301, 2.801, 14.682], [3.217, 5.222, 8.319], [0.969, 8.95, 8.193], [6.674, 5.241, 5.318], [6.401, 8.129, 23.91], [4.549, 7.875, 14.866], [10.357, 6.39, 24.283], [1.657, 9.944, 20.928], [8.03, 6.932, 19.095], [8.99, 2.73, 20.682], [2.299, 9.886, 24.33], [5.104, 9.878, 24.28], [2.618, 4.631, 22.506], [10.398, 4.642, 22.32], [3.586, 4.056, 18.423], [9.199, 6.255, 20.667], [2.3, 6.38, 24.324], [7.874, 1.132, 22.519], [6.4, 1.129, 23.906], [7.546, 9.883, 24.336], [10.061, 4.381, 20.083], [10.405, 1.133, 22.323], [6.922, 0.596, 19.59], [10.35, 2.894, 24.274], [2.624, 1.131, 22.515], [9.939, 7.7, 18.626], [5.155, 8.123, 22.322], [7.876, 8.136, 22.526], [5.155, 1.168, 20.192], [5.156, 0.974, 17.756], [0.01, 0.758, 16.332], [5.147, 4.628, 22.314], [2.294, 2.885, 24.325], [4.018, 2.748, 20.698], [4.195, 4.864, 16.511], [7.6, 7.824, 17.298], [1.617, 3.287, 18.162], [10.406, 8.147, 22.33], [1.393, 3.289, 20.297], [7.87, 4.637, 22.513], [3.738, 6.38, 22.797], [7.541, 2.882, 24.325], [8.988, 6.386, 22.81], [1.15, 4.635, 23.903], [1.416, 7.095, 17.834], [5.153, 1.125, 22.319], [9.219, 10.057, 20.681], [5.103, 6.374, 24.275], [4.671, 4.662, 20.064], [0.137, 10.464, 18.759], [4.887, 7.929, 20.056], [6.492, 9.588, 18.038], [5.099, 2.881, 24.272], [4.782, 8.667, 18.259], [7.827, 2.621, 17.68], [1.156, 8.136, 23.913], [1.151, 1.135, 23.908], [0.775, 5.184, 18.636], [3.74, 9.882, 22.802], [7.546, 6.379, 24.334], [8.984, 2.886, 22.8], [6.918, 8.483, 19.74], [10.356, 9.894, 24.294], [3.734, 2.882, 22.796], [6.183, 4.523, 17.286], [1.937, 7.772, 19.563], [3.769, 6.316, 20.705], [8.535, 1.543, 16.031], [4.182, 2.742, 16.143], [6.396, 4.63, 23.902], [8.894, 1.082, 19.34], [8.992, 9.886, 22.814], [2.624, 8.134, 22.518], [0.318, 8.67, 20.287], [4.34, 9.951, 20.602], [2.869, 5.195, 14.877], [10.231, 2.601, 18.538], [0.515, 4.775, 14.089], [4.169, 0.329, 15.516], [5.492, 5.589, 15.024], [8.071, 8.619, 15.51], [6.234, 9.516, 15.876], [1.32, 1.33, 20.669], [6.028, 6.138, 19.589], [8.514, 9.15, 12.511], [6.395, 1.644, 15.644], [8.383, 10.664, 12.893], [7.111, 3.846, 18.267], [7.006, 7.422, 14.192], [1.364, 3.908, 16.272], [6.312, 3.359, 19.501], [5.588, 6.861, 14.242], [1.408, 5.116, 15.3], [2.011, 1.208, 17.787], [0.937, 10.638, 17.398], [0.803, 6.375, 15.896], [8.26, 10.581, 17.42], [1.442, 9.25, 17.033], [8.26, 4.82, 18.689], [5.005, 1.484, 16.291], [9.368, 1.044, 12.292], [3.225, 6.348, 17.305]]}, "run_times": ["melt and quench of 2 cells with the learned potential PET-MAD, 64 runs (170 atoms): 2,141 to 4,055 s each on 4 vCPUs (AMD EPYC, Intel Xeon).", "r²SCAN relaxation, 128 runs (170 atoms): 120 to 1,456 s each on 16 vCPUs (AMD EPYC, Intel Xeon).", "HSE06 single point, 4 runs (170 atoms): 403 to 1,291 s each on 16 vCPUs (AMD EPYC, Intel Xeon)."]}